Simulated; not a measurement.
{"formula": "ScPtAl2", "space_group": "Cmcm", "property": "optical response and colour of a metal", "method": {"name": "r²SCAN", "program": "dft", "known_error": "In our tests on 21 metals, its reflectance near 633 nm missed the measured one by 4 percentage points in the median, but by 19 to 28 in copper, TiN and AuAl₂, and in an earlier test by 38 in VN."}, "notes": ["The spectrum is that of independent particles, without local fields or spin–orbit coupling. The free electrons' damping isn't calculated, but taken as 0.1 eV. The transitions between bands are smeared by 0.1 eV, and their lifetimes, which would smooth peaks and dips, are left out.", "A reflectance is a flat surface's at normal incidence, and the colour is that of its mirror reflection in daylight. They and ε are means over polarisations. The film is free-standing and has that mean ε, and the sunlight is AM1.5G. The sphere is far smaller than the wavelength, and a value for a range is a mean over photon energy.", "The lowest plasmon is taken as the first energy at which ε₁ rises through zero with an ε₂ under 2, or under 5 if that zero is sharp. The strongest peak of energy loss can lie far higher. Over 8 eV ε₁ often grazes zero, so the plasmon can be many eV wide, and another zero could have counted. Its energy hasn't been tested against measurement."], "structure": {"cell": {"a": 4.167, "b": 9.747, "c": 6.812}, "sites": [["Sc", "4c", 0, 0.0727, 0.25], ["Pt", "4c", 0, 0.7912, 0.25], ["Al", "8f", 0, 0.3596, 0.0507]], "relaxed_in": "r²SCAN", "starting_structure": "a calculated one from the Alexandria database"}, "values": {"unscreened_plasma_energy_of_free_electrons_eV": 4.1, "least_unscreened_plasma_energy_over_polarisations_eV": 3.14, "polarisation_of_plasmon_and_onset": "along a", "lowest_plasmon_eV": 16.02, "interband_onset_eV": null, "reflectance_percent": {"450 nm": 48, "550 nm": 53, "633 nm": 56, "650 nm": 57}, "permittivity_at_633_nm": {"ε1": -2.7, "ε2": 19}, "interband_ε2": {"0.5 eV": 35, "0.75 eV": 30, "1 eV": 24, "1.25 eV": 25, "1.5 eV": 32, "2 eV": 18, "3 eV": 12, "5 eV": 10}, "plasmonic_quality_−ε1/ε2_at_633_nm": 0.14, "colour_CIELAB": {"L*": 78, "a*": 1, "b*": 5, "C*": 5}, "sunlight_absorbed_by_an_opaque_piece_percent": 43, "daylight_through_a_10_nm_film_percent": 26, "width_of_hyperbolic_range_eV": 0.0, "absorption_of_a_small_sphere_in_water_um2_per_um3": {"400 to 700 nm": 18, "700 to 1350 nm": 5.0}, "mean_interband_ε2_from_800_to_2500_nm": 28}, "ground_state": {"method": "r²SCAN", "program": "dft", "energy_above_hull_meV_per_atom": 0, "magnetic_order": "none"}, "notes_on_the_results": {"notes": ["The free electrons' plasma energy is 4.10 eV (5.0 along a, 3.9 along b and 3.1 along c). The plasmon is given for light polarised along a, where the crystal conducts best. That polarisation's ε₁ first rises through zero at 2.49 eV, but with an ε₂ of 9.1 that is too damped to count as a plasmon. The lowest zero that is sharp, or has little loss, is the plasmon at 16.02 eV.", "Up to 8 eV, the mean ε₂ of the transitions between bands has a local peak of 33 at 1.4 eV. For light polarised along a, the ε₂ of the transitions between bands is already over 1 at 0.3 eV, the lowest energy that is looked at, so no onset is given. A clear window, in which it stays under 1 just above the plasmon, is looked for only where the plasmon lies under 5 eV.", "At 633 nm, depending on the polarisation, it reflects 53% along a, 58% along b and 56% along c, a contrast of 5 points.", "The absorption of a small sphere of it in water has no strong, clear peak between 0.5 and 5 eV, but rises to 44 μm² per μm³ by 5 eV. The sphere's plasmon needs ε₁ near −3.5 and a small ε₂.", "From 2.50 eV to 5.52 eV, ε₁ is negative for one polarisation and positive for another, and that is the widest of several such stretches. But to count as hyperbolic it has to be larger in size than ε₂ in both, and no such range is 0.05 eV wide. Within that stretch it comes nearest at 3.77 eV, where ε is 3.7 + 10i along a, 2.8 + 7.3i along b and −3.8 + 9.6i along c."]}, "run_times": {"this_property": ["r²SCAN single point with independent-particle optics (8 atoms, 480 k-points, 62 empty bands, k·p interpolation between the k-points): 15 min on 4 vCPUs (AMD EPYC)."]}}